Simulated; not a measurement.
{"formula": "EuTiV2O8", "space_group": "C2", "property": "Bader charges", "method": {"name": "r²SCAN, with Bader's analysis of the density", "program": "our DFT code", "known_error": "In our tests on over 100 crystals, our DFT code's and VASP's mean charges of an element differed by 0.01 e in the median, and by about 0.3 e at most, in perchlorates, where our DFT code's match a calculation with all the electrons."}, "notes": ["Sites are numbered by element in the order of the structure's list, and are given only where an element's atoms differ by 0.05 e or more.", "A Bader charge is not an oxidation state: in a salt it's usually smaller, and in an alloy it also counts how the atoms share the space.", "Our own script averages the atoms' charges, and gives any maximum of the density on a bond between two like atoms of a non-metal or metalloid to those atoms.", "Electrons between the atoms, as in an electride, count as an atom's unless the density has a maximum there.", "The remaining notes are on the crystal's structure and ground state.", "r²SCAN puts Eu's filled 4f levels too high, which narrows the gap of a compound of divalent Eu or closes it, and its volume can be 5% too small.", "Without a U, r²SCAN can turn an insulating oxide or halide with moments into a metal.", "r²SCAN can choose the wrong magnetic order in a metal."], "caution": "The crystal's structure or ground state is in some doubt; see the notes after the results.", "values": {"mean_charges_e": {"Eu": 1.88, "Ti": 2.37, "V": 2.26, "O": -1.09}, "charges_of_unlike_sites_e": {"O1": -1.16, "O2": -1.16, "O3": -1.03, "O4": -1.03}, "mean_basin_volumes_Å3": {"Eu": 17.9, "Ti": 6.9, "V": 7.7, "O": 15.9}}, "structure": {"cell": {"a": 8.488, "b": 5.64, "c": 7.004, "beta": 91.41}, "sites": [["Eu", "2a", 0, 0, 0], ["Ti", "2b", 0, 0.987, 0.5], ["V", "4c", 0.1337, 0.4876, 0.2774], ["O", "4c", -0.0192, 0.23, 0.7013], ["O", "4c", 0.024, 0.7515, 0.294], ["O", "4c", 0.2123, 0.4772, 0.0633], ["O", "4c", 0.2245, 0.9865, 0.5492]], "relaxed_in": "r²SCAN", "starting_structure": "a calculated one from the Open Quantum Materials Database"}, "ground_state": {"method": "r²SCAN", "program": "our DFT code", "energy_above_hull_meV_per_atom": 23, "magnetic_order": "ferromagnetic", "kind_of_order_is_decided_in_this_method": false}, "notes_on_the_results": {"notes": ["The remaining notes are on the crystal's structure and ground state.", "The crystal's relaxation moved far from the starting structure.", "The magnetic order is undecided, since the lowest states are too close to rank with confidence."]}, "run_times": {"this_property": ["Our DFT code, r²SCAN single point with Bader charges (12 atoms, 588 k-points, spin-polarised): 86 s on 16 vCPUs (Intel Xeon)."]}}